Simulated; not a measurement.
{"series": "CNC(CH3)(O)NC* → CNC(CH3)NC* + O*, on the clean faces of conductors", "what_changes": "the face", "about": "These values are gathered from the members' own records, and the series may have further members that aren't given here. A pair of members is compared in the methods that have both. The methods disagree on it if two put it in opposite orders, each by more than any stated margin, and it's otherwise too close to tell if one is within that margin. Signs are counted likewise. A percentage is null where the mean size is within the margin. Agreement between methods doesn't show that they're right.", "quantities": [{"quantity": "the reaction's energy, in eV", "methods_and_checks": ["Plane-wave PAW DFT. rev-vdW-DF2 made the structures and vibrations, from starts that learned potentials proposed, and r²SCAN+rVV10, optB88-vdW and RPBE are single points on those structures. optB88-vdW is close kin to rev-vdW-DF2, so their agreement shows little, and RPBE has no dispersion, so it binds large fragments too weakly. A star marks what is adsorbed. Each fragment is alone in its cell on a clean face, where a film that grows is crowded and rough. Energies are electronic, with no zero-point energy unless they say so. Against 9 binding energies of H, O and small molecules on Ru, Rh and Ir, derived from measurements, the mean absolute error was 0.33 eV (29% of the mean size) in rev-vdW-DF2, 0.49 (43%) in r²SCAN+rVV10, 0.33 (29%) in optB88-vdW and 0.29 (25%) in RPBE. In rev-vdW-DF2, all of them were too strong. RPBE's error is mostly that of NH₃ and two alkanes, which it binds too weakly or not at all. In rev-vdW-DF2, 7 differences between them of over 0.2 eV (0.61 on average) were 25% off, and 100% had the right sign. So rev-vdW-DF2 missed our pass mark (0.2 eV and 25%, with differences under 50% off and 85% right in sign). Trends between faces are barely tested. No measured case had a halogen, a precursor or a large ligand, or was on Mo or a compound."], "members": [{"member": "Ni(111)", "rev-vdW-DF2": -1.42, "r²SCAN+rVV10": -1.32, "optB88-vdW": -1.38, "RPBE": -1.51}, {"member": "Rh(111)", "rev-vdW-DF2": -1.44, "r²SCAN+rVV10": -1.49, "optB88-vdW": -1.39, "RPBE": -1.54}], "agreement": {"margin": 0.05, "all methods but RPBE": {"on_each_member's_sign": {"agree": 2, "disagree": 0}, "on_each_pair's_order": {"agree": 0, "disagree": 0, "too_close_to_tell": 1}}, "all methods": {"on_each_member's_sign": {"agree": 2, "disagree": 0}, "on_each_pair's_order": {"agree": 0, "disagree": 0, "too_close_to_tell": 1}}, "r²SCAN+rVV10 against rev-vdW-DF2": {"on_each_member's_sign": {"agree": 2, "disagree": 0}, "on_each_pair's_order": {"agree": 0, "disagree": 0, "too_close_to_tell": 1}, "mean_difference": 0.025, "mean_absolute_difference_as_percent_of_the_mean_size": 5.2, "mean_absolute_difference_in_changes_between_members_as_percent_of_their_mean_size": null}, "optB88-vdW against rev-vdW-DF2": {"on_each_member's_sign": {"agree": 2, "disagree": 0}, "on_each_pair's_order": {"agree": 0, "disagree": 0, "too_close_to_tell": 1}, "mean_difference": 0.045, "mean_absolute_difference_as_percent_of_the_mean_size": 3.1, "mean_absolute_difference_in_changes_between_members_as_percent_of_their_mean_size": null}, "RPBE against rev-vdW-DF2": {"on_each_member's_sign": {"agree": 2, "disagree": 0}, "on_each_pair's_order": {"agree": 0, "disagree": 0, "too_close_to_tell": 1}, "mean_difference": -0.095, "mean_absolute_difference_as_percent_of_the_mean_size": 6.6, "mean_absolute_difference_in_changes_between_members_as_percent_of_their_mean_size": null}}}, {"quantity": "the barrier, as the rise from the reactants to the highest of them, the top and the products, in eV", "methods_and_checks": ["Plane-wave PAW DFT. rev-vdW-DF2 made the structures and vibrations, from starts that learned potentials proposed, and r²SCAN+rVV10, optB88-vdW and RPBE are single points on those structures. optB88-vdW is close kin to rev-vdW-DF2, so their agreement shows little, and RPBE has no dispersion, so it binds large fragments too weakly. A star marks what is adsorbed. Each fragment is alone in its cell on a clean face, where a film that grows is crowded and rough. Energies are electronic, with no zero-point energy unless they say so. Against 15 barriers of small molecules on Ru, Rh, Ir and NiAl, derived from measurements (three are those of functionals that match molecular beams, one of them RPBE), the mean absolute error was 0.41 eV (46% of the mean size) in rev-vdW-DF2, 0.50 (55%) in r²SCAN+rVV10, 0.35 (39%) in optB88-vdW and 0.16 (18%) in RPBE. On average rev-vdW-DF2 put the 7 from the gas 0.56 eV (77%) too low, the 5 splittings on the surface 0.29 eV (31%) too low and the 3 recombinations 0.28 eV (22%) too high. In rev-vdW-DF2, 29 differences between them of over 0.2 eV (0.87 on average) were 58% off, and 86% had the right sign. So rev-vdW-DF2 missed our pass mark (0.2 eV and 25%, with differences under 50% off and 85% right in sign). RPBE met it. Trends between faces are barely tested. No measured case had a halogen, a precursor or a large ligand, or was on Mo or a silicide."], "members": [{"member": "Ni(111)", "rev-vdW-DF2": 0.15, "r²SCAN+rVV10": 0.14, "optB88-vdW": 0.19, "RPBE": 0.39}, {"member": "Rh(111)", "rev-vdW-DF2": 0.17, "r²SCAN+rVV10": 0.14, "optB88-vdW": 0.2, "RPBE": 0.33}], "agreement": {"margin": 0.05, "all methods but RPBE": {"on_each_member's_sign": {"agree": 2, "disagree": 0}, "on_each_pair's_order": {"agree": 0, "disagree": 0, "too_close_to_tell": 1}}, "all methods": {"on_each_member's_sign": {"agree": 2, "disagree": 0}, "on_each_pair's_order": {"agree": 0, "disagree": 0, "too_close_to_tell": 1}}, "r²SCAN+rVV10 against rev-vdW-DF2": {"on_each_member's_sign": {"agree": 2, "disagree": 0}, "on_each_pair's_order": {"agree": 0, "disagree": 0, "too_close_to_tell": 1}, "mean_difference": -0.02, "mean_absolute_difference_as_percent_of_the_mean_size": 12.5, "mean_absolute_difference_in_changes_between_members_as_percent_of_their_mean_size": null}, "optB88-vdW against rev-vdW-DF2": {"on_each_member's_sign": {"agree": 2, "disagree": 0}, "on_each_pair's_order": {"agree": 0, "disagree": 0, "too_close_to_tell": 1}, "mean_difference": 0.035, "mean_absolute_difference_as_percent_of_the_mean_size": 21.9, "mean_absolute_difference_in_changes_between_members_as_percent_of_their_mean_size": null}, "RPBE against rev-vdW-DF2": {"on_each_member's_sign": {"agree": 2, "disagree": 0}, "on_each_pair's_order": {"agree": 0, "disagree": 0, "too_close_to_tell": 1}, "mean_difference": 0.2, "mean_absolute_difference_as_percent_of_the_mean_size": 125.0, "mean_absolute_difference_in_changes_between_members_as_percent_of_their_mean_size": null}}}]}